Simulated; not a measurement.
{"material": "amorphous SiO₂/largely crystalline HfO₂ with an oxide layer of 75% In and 25% Ho", "family": "dipole layers between amorphous silica and largely crystalline hafnia", "design": {"dopant": "Ho", "codopant": "In", "share": 75}, "added_cations_1e14_per_cm2": {"Ho": 1.81, "In": 5.44}, "method": "Learned potentials made this structure. NEP89 quenched the two films, and PET-MAD relaxed them, and then, with every mass set to 25 u, melted the middle of the stack at 5000 K, held it at 3200 K for 4.5 ps, cooled it to 1400 K in 9 ps and then to 100 K, and relaxed it. r²SCAN in our DFT code at 500 eV (PAW, Γ point, dipole correction) then relaxed it for up to 12 steps, towards 0.12 eV/Å. Atoms tagged 0 stayed where the potentials put them, and those tagged 2 moved as one body. The undoped stacks' and crystalline oxides' values were calculated beforehand in our DFT code, with the same PAW files. A threshold shift is the vacuum step of a blank, which is the same stack with a layer of HfO₂, less this stack's. The learned potential is poor for open 4f shells, so it melted Y in place of Ho, and only the DFT relaxation tells the two apart. There Ho is trivalent, with its 4f electrons held in the core, so their levels are left out of the gap.", "check_against_measurements": "This method missed its check: for six elements, differences between mean shifts were 0.32 V off, where 0.25 was allowed and predicting no change gives 0.44. That supports a large change's direction, and not its size. The other quantities are unchecked. No measured shift was compared for Ho. No measured shift was compared for In.", "limits": "There is no silicon channel, gate metal or fixed charge, and the layer was put at the interface by hand. The potentials have no explicit long-range electrostatics. PET-MAD's energies favour large dipoles more than r²SCAN's do, so it probably exaggerates differences between layers. The slab's free faces can set its gap. The melt's height is fixed by an assumed volume for each oxide, which the added thickness mostly repeats.", "note": "This is one small glass. Its step scatters from glass to glass by 0.6 to 1.2 V, depending on the layer, so only the mean of many is a prediction. A state's shares are as our DFT code divides it among the atoms, and another division would give other shares.", "caution": "Some of these results are doubtful; see the notes after them.", "zero_of_the_shifts": "The blank only adds HfO₂ to HfO₂, which should shift nothing, yet its vacuum step lies 0.26 ± 0.05 V from that of the stack with no layer, for an unknown cause. So the zero of these shifts is unsure by about that much, and those from the blank were mostly more negative than the measured ones. This layer's mean shift is negative from the blank and positive from the stack with no layer, so the calculation doesn't show which way it moves a threshold.", "threshold_shift_of_all_cells_V": {"mean": -0.193, "standard_error": 0.067, "cells": 126, "mean_from_the_stack_with_no_layer": 0.059}, "r2SCAN": {"vacuum_step_hafnia_less_silica_eV": -1.263, "slab_gap_eV": 3.067, "highest_filled_state_shares": {"O": 0.95, "Si": 0.0, "Hf": 0.03, "Ho": 0.01, "In": 0.01}, "lowest_empty_state_shares": {"O": 0.54, "Si": 0.01, "Hf": 0.11, "Ho": 0.0, "In": 0.35}, "threshold_shift_V": 0.118, "largest_force_left_eV_per_angstrom": 0.112, "dopants": {"Ho": {"effective_coordination_number": 4.81, "oxygen_bond_angstrom": 2.215, "share_of_its_oxygens_on_Si": 0.3, "share_of_its_oxygens_on_Hf": 0.7}, "In": {"effective_coordination_number": 4.65, "oxygen_bond_angstrom": 2.134, "share_of_its_oxygens_on_Si": 0.33, "share_of_its_oxygens_on_Hf": 0.71}}, "Si_O_Si_bridges": 42, "oxygens_on_one_Si": 12, "O_O_bonds": 0}, "structure_from_the_learned_potentials": {"cell_angstrom": [10.5, 10.5, 29.0], "elements": "O O O O O O O O O Si O O Si Si O Si Si Si O O O O O O O Si O O O O O Si O O O O O O O O O O Si Si Si O Si O O O Si O O O Si Si O O Si Si Si O Si O Si Si O O Si O Si Si O Hf O O Hf Hf Hf O O Hf Hf O O O O Hf O O O O Hf Hf Hf Hf Hf O O O O Hf Hf O O O Hf O Hf O O O Hf Hf O O Hf O O Hf O Hf O O O Hf Hf O O O O O O Hf O O O O O O O O O O Ho O O In O O O O Ho O In O In O In O In O O In", "tags": "01101110110101000101001000100111001000011100110111111101000100000100111121112212122111121122111111222112222212221121222222121221111122122212111111111111111111111111", "positions_angstrom": [[2.528, 2.356, 7.823], [2.791, 7.776, 11.031], [10.017, 0.76, 10.468], [9.384, 2.866, 5.55], [3.845, 1.618, 13.633], [10.352, 5.231, 12.595], [0.534, 9.211, 17.136], [5.701, 1.542, 8.208], [5.198, 2.03, 10.954], [1.609, 7.814, 9.959], [9.777, 0.232, 5.82], [0.485, 6.844, 10.565], [1.121, 2.605, 8.597], [10.139, 0.095, 16.954], [4.651, 5.591, 5.28], [5.046, 5.304, 8.435], [5.757, 1.38, 6.595], [9.992, 9.828, 9.782], [10.267, 6.33, 7.636], [8.771, 10.456, 17.906], [6.161, 8.542, 7.938], [0.676, 4.146, 8.44], [6.212, 7.245, 14.46], [8.3, 8.687, 6.268], [2.06, 7.514, 8.421], [2.782, 2.344, 6.204], [3.116, 10.286, 11.796], [6.246, 7.569, 5.495], [6.214, 5.723, 7.403], [9.027, 9.02, 10.76], [1.006, 9.306, 9.89], [9.853, 5.932, 11.25], [2.756, 3.814, 5.516], [6.211, 10.37, 6.121], [7.583, 2.32, 9.957], [10.495, 1.789, 7.756], [9.468, 9.701, 8.274], [2.093, 6.323, 6.111], [4.251, 1.66, 5.982], [4.762, 9.168, 10.09], [1.46, 2.339, 10.145], [6.85, 7.665, 10.316], [6.706, 8.83, 6.441], [8.045, 3.649, 6.137], [3.863, 8.919, 11.415], [7.897, 1.395, 12.571], [3.29, 5.213, 6.099], [7.21, 8.858, 12.705], [1.243, 1.382, 12.588], [4.766, 6.644, 9.291], [2.654, 0.686, 13.043], [5.565, 4.016, 9.258], [4.677, 8.309, 12.661], [8.57, 6.772, 11.907], [1.117, 7.121, 7.15], [8.168, 2.568, 11.459], [1.428, 1.684, 5.556], [7.371, 4.934, 5.308], [9.78, 4.975, 8.402], [0.427, 1.824, 11.26], [6.162, 5.963, 5.797], [6.855, 2.518, 6.16], [9.676, 9.382, 6.704], [8.59, 4.231, 7.576], [10.389, 1.69, 6.124], [5.621, 8.02, 9.344], [3.717, 4.89, 7.629], [0.492, 8.458, 6.458], [5.901, 8.65, 13.684], [9.257, 5.157, 9.94], [5.954, 2.446, 9.595], [7.878, 8.179, 11.42], [3.446, 9.087, 23.72], [4.253, 0.506, 15.576], [8.544, 5.604, 17.726], [0.653, 5.305, 17.226], [1.697, 2.686, 23.289], [1.698, 7.935, 23.287], [0.144, 5.194, 14.558], [6.949, 6.646, 23.656], [3.177, 0.55, 19.908], [3.446, 5.271, 22.189], [5.197, 7.934, 23.288], [8.168, 8.123, 16.893], [4.328, 2.448, 16.16], [6.828, 2.315, 14.96], [5.36, 2.856, 18.845], [10.45, 0.021, 22.189], [0.457, 1.322, 17.677], [0.066, 5.354, 20.016], [10.445, 3.836, 23.713], [5.196, 9.401, 21.9], [1.455, 1.788, 19.518], [5.081, 0.909, 19.432], [5.258, 4.963, 19.013], [4.128, 7.84, 17.632], [6.257, 2.718, 16.828], [7.016, 5.18, 20.077], [10.448, 6.647, 23.656], [3.448, 1.396, 23.662], [1.698, 4.15, 21.898], [6.857, 9.441, 17.857], [6.966, 6.61, 16.397], [8.699, 9.405, 21.896], [1.699, 1.424, 21.708], [8.7, 6.676, 21.702], [8.697, 2.684, 23.282], [10.448, 9.088, 23.714], [8.824, 1.335, 19.465], [6.944, 3.835, 23.709], [5.194, 1.422, 21.702], [6.948, 1.395, 23.653], [8.801, 6.108, 19.653], [1.981, 5.352, 18.911], [5.197, 6.673, 21.704], [9.751, 0.318, 15.425], [5.195, 2.685, 23.283], [8.696, 4.153, 21.894], [8.703, 1.425, 21.7], [10.446, 5.27, 22.187], [1.7, 6.672, 21.704], [6.947, 0.019, 22.187], [0.051, 0.09, 20.048], [3.447, 3.838, 23.715], [3.355, 9.706, 16.802], [6.946, 5.27, 22.187], [3.447, 0.02, 22.193], [5.874, 6.81, 18.312], [5.78, 8.461, 16.553], [1.933, 4.599, 14.57], [10.179, 2.754, 19.719], [2.308, 7.533, 18.761], [1.7, 9.399, 21.896], [8.698, 7.937, 23.284], [7.022, 0.377, 19.94], [3.447, 6.645, 23.659], [10.447, 1.396, 23.659], [5.195, 4.152, 21.893], [3.608, 5.227, 20.135], [6.948, 9.086, 23.713], [6.0, 4.717, 16.834], [8.095, 2.57, 17.952], [2.193, 3.374, 18.768], [9.672, 7.82, 19.136], [3.786, 4.812, 15.489], [5.141, 9.352, 18.944], [0.421, 7.194, 15.114], [9.771, 3.713, 17.407], [3.654, 5.548, 17.702], [5.88, 0.671, 17.31], [9.805, 3.419, 15.295], [2.467, 10.297, 14.415], [7.114, 5.53, 13.356], [7.365, 3.825, 12.093], [5.608, 2.617, 12.929], [9.774, 2.894, 11.615], [8.758, 1.786, 14.436], [5.247, 4.482, 13.839], [10.017, 7.212, 17.006], [3.446, 7.174, 15.804], [1.96, 8.571, 15.486], [8.36, 5.786, 15.074], [5.573, 10.021, 14.447], [0.96, 8.781, 19.54]]}, "structure_after_r2SCAN": {"cell_angstrom": [10.5, 10.5, 29.0], "elements": "O O O O O O O O O Si O O Si Si O Si Si Si O O O O O O O Si O O O O O Si O O O O O O O O O O Si Si Si O Si O O O Si O O O Si Si O O Si Si Si O Si O Si Si O O Si O Si Si O Hf O O Hf Hf Hf O O Hf Hf O O O O Hf O O O O Hf Hf Hf Hf Hf O O O O Hf Hf O O O Hf O Hf O O O Hf Hf O O Hf O O Hf O Hf O O O Hf Hf O O O O O O Hf O O O O O O O O O O Ho O O In O O O O Ho O In O In O In O In O O In", "tags": "01101110110101000101001000100111001000011100110111111101000100000100111121112212122111121122111111222112222212221121222222121221111122122212111111111111111111111111", "positions_angstrom": [[2.528, 2.356, 7.823], [2.738, 7.78, 11.015], [9.96, 0.804, 10.382], [9.384, 2.866, 5.55], [3.687, 1.581, 13.538], [10.264, 5.215, 12.556], [0.233, 9.145, 16.987], [5.701, 1.542, 8.208], [5.139, 2.018, 10.919], [1.556, 7.807, 9.945], [9.777, 0.232, 5.82], [0.423, 6.852, 10.552], [1.121, 2.605, 8.597], [9.862, 0.04, 16.784], [4.651, 5.591, 5.28], [5.046, 5.304, 8.435], [5.757, 1.38, 6.595], [9.967, 9.84, 9.781], [10.267, 6.33, 7.636], [8.479, 10.431, 17.717], [6.161, 8.542, 7.938], [0.676, 4.146, 8.44], [5.977, 7.246, 14.33], [8.3, 8.687, 6.268], [2.06, 7.514, 8.421], [2.782, 2.344, 6.204], [2.979, 10.341, 11.641], [6.246, 7.569, 5.495], [6.214, 5.723, 7.403], [9.016, 9.056, 10.793], [0.972, 9.307, 9.886], [9.786, 5.94, 11.23], [2.756, 3.814, 5.516], [6.211, 10.37, 6.121], [7.533, 2.339, 9.924], [10.495, 1.789, 7.756], [9.468, 9.701, 8.274], [2.093, 6.323, 6.111], [4.251, 1.66, 5.982], [4.616, 9.213, 9.935], [1.428, 2.357, 10.152], [6.761, 7.807, 10.367], [6.706, 8.83, 6.441], [8.045, 3.649, 6.137], [3.767, 8.991, 11.293], [7.85, 1.333, 12.473], [3.29, 5.213, 6.099], [7.208, 8.877, 12.762], [1.088, 1.382, 12.556], [4.777, 6.638, 9.306], [2.5, 0.668, 12.929], [5.544, 4.024, 9.268], [4.648, 8.44, 12.507], [8.487, 6.78, 11.851], [1.117, 7.121, 7.15], [8.087, 2.56, 11.431], [1.428, 1.684, 5.556], [7.371, 4.934, 5.308], [9.78, 4.975, 8.402], [0.33, 1.861, 11.215], [6.162, 5.963, 5.797], [6.855, 2.518, 6.16], [9.676, 9.382, 6.704], [8.59, 4.231, 7.576], [10.389, 1.69, 6.124], [5.565, 8.055, 9.327], [3.717, 4.89, 7.629], [0.492, 8.458, 6.458], [5.805, 8.701, 13.613], [9.211, 5.165, 9.914], [5.916, 2.448, 9.579], [7.85, 8.234, 11.445], [3.08, 9.05, 23.523], [4.026, 0.477, 15.456], [8.227, 5.555, 17.559], [0.345, 5.311, 17.018], [1.331, 2.65, 23.092], [1.332, 7.898, 23.09], [-0.033, 5.106, 14.53], [6.583, 6.609, 23.459], [2.822, 0.521, 19.691], [3.08, 5.234, 21.992], [4.832, 7.898, 23.091], [7.863, 8.076, 16.723], [4.053, 2.43, 16.012], [6.582, 2.274, 14.818], [5.038, 2.815, 18.684], [10.085, -0.015, 21.992], [0.252, 1.214, 17.485], [-0.307, 5.334, 19.796], [10.079, 3.8, 23.516], [4.83, 9.365, 21.703], [1.128, 1.758, 19.305], [4.733, 0.861, 19.236], [4.921, 4.918, 18.841], [3.823, 7.798, 17.474], [5.967, 2.697, 16.676], [6.667, 5.144, 19.896], [10.082, 6.611, 23.459], [3.083, 1.36, 23.465], [1.332, 4.114, 21.701], [6.551, 9.384, 17.702], [6.668, 6.552, 16.229], [8.334, 9.369, 21.699], [1.334, 1.387, 21.511], [8.335, 6.64, 21.505], [8.331, 2.648, 23.085], [10.082, 9.052, 23.516], [8.451, 1.282, 19.293], [6.579, 3.798, 23.512], [4.828, 1.386, 21.505], [6.583, 1.359, 23.456], [8.434, 6.122, 19.462], [1.647, 5.368, 18.729], [4.831, 6.637, 21.507], [9.495, 0.229, 15.25], [4.83, 2.648, 23.086], [8.331, 4.117, 21.698], [8.337, 1.389, 21.503], [10.081, 5.234, 21.99], [1.334, 6.636, 21.507], [6.582, -0.018, 21.99], [-0.316, 0.086, 19.86], [3.082, 3.801, 23.518], [3.061, 9.657, 16.645], [6.58, 5.234, 21.99], [3.082, -0.017, 21.996], [5.566, 6.774, 18.159], [5.478, 8.414, 16.407], [1.722, 4.457, 14.508], [9.812, 2.727, 19.444], [1.973, 7.515, 18.572], [1.334, 9.362, 21.699], [8.333, 7.901, 23.087], [6.673, 0.308, 19.753], [3.081, 6.609, 23.462], [10.082, 1.359, 23.462], [4.829, 4.115, 21.696], [3.252, 5.175, 19.946], [6.582, 9.05, 23.516], [5.678, 4.683, 16.687], [7.755, 2.509, 17.779], [1.787, 3.38, 18.571], [9.32, 7.825, 18.969], [3.577, 4.835, 15.328], [4.82, 9.302, 18.777], [0.185, 7.145, 14.962], [9.48, 3.689, 17.375], [3.333, 5.519, 17.532], [5.56, 0.627, 17.142], [9.569, 3.369, 15.277], [2.31, 10.211, 14.241], [6.887, 5.585, 13.173], [7.278, 3.791, 12.104], [5.451, 2.626, 12.889], [9.683, 2.93, 11.553], [8.554, 1.786, 14.352], [5.058, 4.521, 13.711], [9.703, 7.178, 16.819], [3.194, 7.124, 15.613], [1.702, 8.529, 15.32], [8.066, 5.731, 14.913], [5.457, 10.052, 14.395], [0.618, 8.813, 19.274]]}, "notes_on_the_results": {"known_limit": "Where our DFT code holds a lanthanide's 4f shell in the core, it uses pslibrary's PAW files with an added f projector. That projector was set by agreement with VASP, so a repeat in VASP isn't wholly independent. "}, "run_times": ["melt and quench of 2 cells with the learned potential PET-MAD, 64 runs (164 atoms): 1,989 to 6,169 s each on 4 vCPUs (AMD EPYC, Intel Xeon).", "r²SCAN relaxation in our DFT code, 128 runs (164 atoms): 141 to 1,187 s each on 16 vCPUs (AMD EPYC, Intel Xeon).", "HSE06 single point in our DFT code, 4 runs (164 atoms): 423 to 1,317 s each on 16 vCPUs (AMD EPYC, Intel Xeon)."]}